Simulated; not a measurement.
{"formula": "CuAlO2", "space_group": "P6_3/mmc", "property": "point defect", "of": {"defect": "interstitial H"}, "method": {"name": "r²SCAN supercell at one k-point, searched from several starting structures in PBEsol, corrected for its size, and set against HSE06's band edges", "program": "VASP 6.6.1, with our DFT code for the band edges and the permittivity, and pydefect 0.10.1 for the correction", "known_error": "Hydrogen's levels were 0.07 eV from measured ones on average in eight semiconductors, though in wide gaps it came out deep where a shallow state is also seen; formation energies were 0.5 eV off for Schottky and Frenkel pairs, nearly all in halides, and a like calculation of neutral oxygen vacancies was 0.8 eV off."}, "notes": ["Charges from +1 to −1 were calculated, in a supercell of 96 atoms whose images lie 9.9 Å apart. There, at one mean-value k-point, away from Γ, VASP relaxed eleven defect structures with PBEsol, and then, with r²SCAN, the best at each charge that the defect held. A relaxation stops, often at its first step in the second functional, once it is predicted to gain under 4 meV more in the first or 8 meV in the second, and that gain is counted. One that runs out of steps may have up to 50 meV left. The size correction (after Kumagai and Oba) uses a static permittivity of 6.7 to 10.2 by axis.", "H₂ and O₂ are taken as no richer than at 1000 K and 1 bar, and all else is at 0 K. Steam and hydrogen's other gaseous compounds are counted only as solids at 0 K, so in a crystal that hydrogen reduces easily the true formation energy is higher.", "Only its likeliest places were calculated, so a lower one may have been missed. Only the nearest neighbours are listed, so longer bonds may be left out. HSE06 often makes so wide a gap too narrow, by a few tenths of an eV or, in the widest, by over 2 eV, so levels may lie further from one edge or both than is given, and one just inside the true gap may be missed. The edges' error also passes into the formation energies of charged states, and of those with a shallow or localised carrier.", "The remaining notes are on the crystal's structure and ground state.", "r²SCAN puts Cu's and Ag's filled d levels too high, so such a compound's gap is typically 0.8 to 1.5 eV too narrow, and can close."], "caution": "Some of these results are doubtful; see the notes after them.", "values": {"host_band_gap_eV": 3.49, "stable_charges": null, "transition_levels": [{"charges": "+1/0", "above_valence_band_eV": null, "below_conduction_band_eV": null}, {"charges": "0/-1", "above_valence_band_eV": 2.46, "below_conduction_band_eV": 1.03}], "formation_energy_with_fermi_level_at_valence_band_top_eV": {"+1": null, "0": 1.83, "-1": 4.3}, "formation_energy_with_fermi_level_in_mid_gap_eV": 1.83, "growth_for_these_energies": {"favours_the_defect": "most", "chemical_potentials_from_elements_at_0_K_eV": {"H": -0.84}, "in_equilibrium_with": ["elemental Cu", "solid AlO(OH) from the Materials Project"]}, "unpaired_electrons": {"+1": 0, "0": 1, "-1": 0}}, "structure": {"cell": {"a": 2.845, "c": 11.295}, "sites": [["Cu", "2c", "1/3", "2/3", 0.25], ["Al", "2a", 0, 0, 0], ["O", "4f", "1/3", "2/3", 0.0853]], "relaxed_in": "r²SCAN", "starting_structure": "a measured one from the Crystallography Open Database"}, "ground_state": {"method": "r²SCAN", "program": "our DFT code", "energy_above_hull_meV_per_atom": 0, "magnetic_order": "none"}, "notes_on_the_results": {"notes": ["Aligned by the mean electrostatic potential, HSE06's valence-band top lies 0.86 eV below r²SCAN's, and its conduction-band bottom 0.35 eV above r²SCAN's, whose gap is 2.28 eV with the supercell's settings. Unless it is said below, a deep level stays put while those edges move, so its depth changes by that edge's shift.", "At a charge of +1, it has 3 Cu at 1.67 Å. At a charge of 0, with one unpaired electron and 73% of the atoms' spin on three Cu and one H, it has 3 Cu at 1.67 Å. At a charge of −1, it has 3 Cu at 1.68 Å.", "The following capture's numbers are only for information, and aren't settled, since the energy of one of its two charges isn't. At a charge of +1 the defect can capture an electron from the conduction-band bottom, which frees 2.24 eV. The atoms then move, by 0.5 amu^½ Å in mass-weighted distance, and give 0.27 eV to phonons, so the emission peaks at 1.97 eV. Of that relaxation, 0.15 eV is the correction for the cell's size, mostly for the ions' polarisation beyond it. The motion and its forces are only those within the cell. By the forces that set off that motion, the phonons' mean energy is 90 meV. That makes the band 0.37 eV wide at half its height in the cold, and 0.38 eV at 300 K. The classical barrier to capture and the Huang–Rhys factor are too sensitive to the small forces that were left on the initial structure to be given. Any error in HSE06's gap passes into these energies. Stiff modes rule the phonons' mean energy, so a Huang–Rhys factor made from it would be a lower bound. In our tests in GaN, this method's emission peaks were 0.15 to 0.9 eV too low.", "This method gives each carrier all of its band edge's move from r²SCAN to HSE06, or none of it, though a carrier may really take a part. Carriers that several atoms near the defect share are given none, which may leave the calculated state too low at a charge of +1. So the energy at a charge of +1 turns on that, and isn't settled. That leaves the list of stable charges and the level (+1/0) unsettled.", "These numbers aren't settled, and are only for information. The charges that came out stable are +1, 0 and −1. With the Fermi level at the valence-band top, the formation energy came out at 0.59 eV at a charge of +1. Counted from the valence-band top, the runs put the level (+1/0) at 1.25 eV."]}, "run_times": {"this_property": ["Our DFT code, r²SCAN single point (8 atoms, 128 k-points): 3 s on 4 vCPUs (AMD EPYC 9R45).", "Our DFT code, HSE06 single point with band energies (8 atoms, 128 k-points, bands at 4 k-points): 19 s on 16 vCPUs (Intel Xeon).", "Our DFT code, r²SCAN single point with band energies (8 atoms, 300 k-points, bands at 4 k-points): 5 s on 4 vCPUs (Intel Xeon 6975P-C).", "Our DFT code, r²SCAN DFPT Γ-point phonons, permittivity and Born charges with their ground state (8 atoms, 300 k-points, further k-points of its own for the field's response): 28 s on 4 vCPUs (AMD EPYC 9R45).", "pydefect, finite-size charge corrections, 12 runs: 2 to 3 s each on 4 vCPUs (AMD EPYC), summing to 34 s.", "Its runs, timed or not, include those on the perfect crystal, and any on an element, but not those behind its hull of competing phases."]}}